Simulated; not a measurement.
{"material": "amorphous In₅₀Sn₅₀ oxide", "family": "amorphous oxide semiconductors", "design": {"base": "In", "second": "Sn", "second_percent": 50, "third": null, "third_percent": 0, "fourth": null, "fourth_percent": 0}, "nominal_atomic_percent": {"In": 18.18, "O": 63.64, "Sn": 18.18}, "method": "One cell of this glass, which learned potentials quenched from the melt and DFT then relaxed. One cell's values scatter about the glass's. Springs kept the hot anions from pairing. So fast a quench leaves more disorder than a real glass has, and the composition may really crystallise or unmix. VASP then calculated the cells in r²SCAN+rVV10 at one k-point, without spin. A cell counts as relaxed if no force is over 0.15 eV/Å. A learned potential proposes how the ions follow a strain or a field, and directions in which it slides are pinned. That can leave one cell's modulus a fifth too high. The moduli are Voigt's averages, an upper bound. Neighbours are counted within 1.32 times the cation's usual distance to its three nearest anions, and their means are over the cations. The mean bond length averages each kind of bond's median. The formation energy is from the elements' crystals and molecules, whose runs had their own cutoff and k-meshes, with no correction. The electrons' responses are plain r²SCAN's. ε∞ is from our DFT code, by perturbation theory on a 3×3×3 mesh, with the cells as VASP had relaxed them. The ions' part of κ is VASP's, with Born charges from a finite field at one k-point. The spectrum is VASP's, of independent electrons on a 3×3×3 mesh, with the empty bands raised by HSE06's shift. Tauc's line is fitted where α is 30,000 to 200,000 per cm, and no gap is given where it ends well below the cells' lowest transitions. The index is at 633 nm, from our DFT code's ε∞, with that spectrum's dispersion.", "check_against_measurements": {"summary": "Against measurements on dense films and bulk glasses of oxides and oxynitrides, this method's mean error, and its root-mean-square error in a change, were: density 1% low and 5% (45 cases); Young's modulus 18% low and 21% (29 cases); index 1% high and 3% (34 cases); dielectric constant κ 3% low and 37% (76 cases); Tauc gap 13% low and 23% (31 cases, and 1 with no value). Over amorphous materials of all sorts, they were 1% high and 2% for 50 bond lengths, and 1% high and 13% for 53 coordination numbers. No formation energy or thermal conductivity was compared. Those cases had ε∞ from VASP's finite field at one k-point, so the index and κ with our DFT code's ε∞ haven't been compared with measurements.", "properties": {"density": {"bar": "met", "least_change_taken_as_resolved": "12%"}, "Young's modulus": {"bar": "missed, with an error in a change of 21% (23% among films), against a bar of 11% and 64% for predicting no change", "least_change_taken_as_resolved": "26%"}, "refractive index": {"bar": "missed, with an error in a change of 4.1% among films, against a bar of 3.5% and 19% for predicting no change", "least_change_taken_as_resolved": "7%"}, "dielectric constant κ": {"bar": "missed, with an error in a change of 37% (45% among films), against a bar of 15% and 90% for predicting no change", "least_change_taken_as_resolved": "57%"}, "mean bond length": {"bar": "missed, with an error in a change of 2.7% among films, against a bar of 2% and 22% for predicting no change", "least_change_taken_as_resolved": "4%"}, "mean coordination number": {"bar": "missed, with an error in a change of 13% (15% among films), against a bar of 10% and 69% for predicting no change", "least_change_taken_as_resolved": "17%"}}}, "atoms_in_the_cell": {"In": 18, "O": 63, "Sn": 18}, "density_g_per_cm3": 6.751, "youngs_modulus_gpa": 118.809, "mean_coordination": 5.694, "mean_bond_length_angstrom": 2.106, "formation_energy_ev_per_atom": -1.757, "static_dielectric_constant": 14.456, "refractive_index": 2.194, "bulk_modulus_gpa": 119.908, "shear_modulus_gpa": 44.502, "electronic_dielectric_constant": 4.483, "hse06_gap_between_levels_at_gamma_ev": 1.913, "failures": [], "structure_from_the_learned_potential": {"cubic_cell_side_angstrom": 10.873, "positions_angstrom": {"In": [[7.967, 1.823, 0.599], [0.834, 5.364, 6.279], [3.445, 5.261, 4.502], [0.758, 1.55, 0.668], [4.126, 6.617, 0.93], [8.509, 5.238, 10.031], [3.809, 6.368, 8.305], [9.153, 7.434, 7.042], [1.545, 9.344, 1.318], [6.766, 2.925, 4.157], [5.612, 3.464, 10.276], [7.235, 9.572, 5.199], [1.189, 9.079, 8.024], [3.857, 9.839, 10.031], [1.142, 8.365, 4.817], [4.251, 9.286, 6.949], [6.468, 7.99, 9.165], [6.992, 0.603, 8.183]], "O": [[0.661, 3.523, 3.116], [2.136, 6.087, 0.307], [5.572, 9.884, 8.7], [8.243, 10.872, 1.682], [2.71, 0.273, 0.599], [7.024, 4.452, 6.659], [5.579, 5.092, 0.715], [2.632, 1.029, 5.708], [5.497, 10.616, 5.97], [4.548, 7.624, 9.996], [1.707, 5.699, 8.475], [8.423, 1.838, 7.036], [1.828, 3.369, 0.289], [10.743, 3.835, 7.562], [3.427, 5.148, 2.457], [3.067, 8.096, 2.066], [5.539, 2.069, 8.511], [8.229, 9.942, 7.069], [3.643, 10.549, 3.217], [4.615, 4.604, 8.941], [5.682, 1.816, 0.57], [7.965, 6.643, 8.615], [10.761, 10.506, 0.601], [7.623, 7.553, 5.592], [5.174, 2.551, 5.584], [6.051, 9.497, 3.536], [6.009, 4.922, 4.033], [8.529, 8.663, 2.834], [0.2, 1.816, 5.865], [8.19, 6.253, 0.904], [7.695, 3.393, 10.007], [7.572, 3.536, 2.183], [1.629, 6.36, 4.604], [4.726, 7.039, 4.667], [3.054, 9.107, 5.145], [0.707, 1.868, 9.359], [8.393, 0.427, 9.783], [2.674, 2.951, 7.984], [8.835, 3.157, 4.568], [10.392, 7.924, 0.496], [2.137, 3.819, 5.361], [2.829, 10.61, 8.215], [10.227, 8.346, 8.933], [0.303, 7.67, 6.635], [5.513, 7.42, 7.338], [0.552, 0.768, 2.893], [9.843, 2.617, 1.188], [9.615, 5.572, 6.067], [5.857, 7.409, 2.04], [1.858, 8.677, 10.137], [7.643, 8.744, 10.752], [10.714, 5.467, 1.87], [10.52, 9.863, 4.989], [8.437, 0.316, 4.494], [5.775, 1.328, 3.29], [0.121, 10.782, 7.651], [4.356, 5.169, 6.428], [2.836, 7.97, 7.586], [5.166, 10.04, 0.891], [10.565, 5.188, 10.001], [3.236, 2.154, 3.182], [8.63, 5.752, 3.357], [0.261, 8.593, 2.855]], "Sn": [[9.784, 10.4, 3.107], [1.667, 4.712, 1.753], [6.816, 5.548, 2.243], [0.71, 6.927, 10.048], [9.395, 9.626, 10.324], [1.607, 1.296, 7.527], [8.941, 3.747, 6.543], [1.095, 3.832, 9.213], [4.357, 0.915, 1.769], [4.249, 8.622, 3.569], [4.368, 0.911, 4.708], [1.503, 2.122, 4.305], [9.545, 3.916, 2.774], [4.604, 3.357, 7.315], [6.865, 9.258, 1.699], [9.637, 0.386, 6.206], [9.636, 7.121, 2.183], [6.189, 6.134, 5.819]]}}, "structure_relaxed_by_dft": {"cubic_cell_side_angstrom": 10.863, "positions_angstrom": {"In": [[7.964, 1.822, 0.597], [0.839, 5.366, 6.275], [3.446, 5.25, 4.498], [0.757, 1.551, 0.672], [4.126, 6.611, 0.921], [8.496, 5.233, 10.021], [3.814, 6.36, 8.298], [9.148, 7.44, 7.023], [1.549, 9.346, 1.318], [6.773, 2.9, 4.153], [5.604, 3.457, 10.265], [7.23, 9.558, 5.188], [1.196, 9.066, 8.009], [3.855, 9.822, 10.02], [1.139, 8.349, 4.802], [4.254, 9.281, 6.939], [6.475, 7.996, 9.148], [6.982, 0.604, 8.172]], "O": [[0.66, 3.528, 3.127], [2.133, 6.084, 0.308], [5.57, 9.884, 8.692], [8.221, 0.018, 1.697], [2.701, 0.287, 0.593], [7.018, 4.446, 6.672], [5.579, 5.086, 0.709], [2.625, 1.022, 5.709], [5.499, 10.611, 5.96], [4.558, 7.629, 9.986], [1.711, 5.693, 8.464], [8.403, 1.829, 7.029], [1.823, 3.372, 0.295], [10.733, 3.816, 7.562], [3.44, 5.14, 2.453], [3.059, 8.087, 2.057], [5.534, 2.067, 8.502], [8.225, 9.908, 7.07], [3.624, 10.537, 3.209], [4.601, 4.598, 8.939], [5.673, 1.819, 0.578], [7.972, 6.648, 8.608], [10.74, 10.498, 0.609], [7.625, 7.539, 5.566], [5.167, 2.545, 5.578], [6.039, 9.495, 3.533], [6.013, 4.905, 4.036], [8.518, 8.664, 2.828], [0.194, 1.807, 5.866], [8.184, 6.243, 0.909], [7.689, 3.381, 10.0], [7.567, 3.536, 2.182], [1.619, 6.341, 4.564], [4.728, 7.028, 4.654], [3.051, 9.09, 5.146], [0.7, 1.862, 9.358], [8.387, 0.426, 9.767], [2.674, 2.941, 7.986], [8.843, 3.161, 4.569], [10.369, 7.909, 0.483], [2.138, 3.814, 5.37], [2.829, 10.606, 8.212], [10.218, 8.334, 8.906], [0.317, 7.65, 6.621], [5.524, 7.416, 7.323], [0.543, 0.77, 2.9], [9.836, 2.612, 1.197], [9.608, 5.567, 6.073], [5.854, 7.409, 2.034], [1.856, 8.674, 10.131], [7.64, 8.745, 10.744], [10.707, 5.468, 1.867], [10.498, 9.843, 4.988], [8.422, 0.332, 4.494], [5.763, 1.322, 3.282], [0.114, 10.764, 7.655], [4.355, 5.165, 6.422], [2.846, 7.963, 7.584], [5.152, 10.04, 0.892], [10.554, 5.176, 9.991], [3.219, 2.161, 3.169], [8.629, 5.758, 3.363], [0.257, 8.588, 2.844]], "Sn": [[9.767, 10.396, 3.104], [1.672, 4.713, 1.762], [6.805, 5.545, 2.245], [0.708, 6.919, 10.037], [9.395, 9.615, 10.295], [1.6, 1.29, 7.532], [8.934, 3.74, 6.55], [1.095, 3.83, 9.206], [4.341, 0.924, 1.768], [4.243, 8.61, 3.562], [4.361, 0.906, 4.703], [1.497, 2.123, 4.311], [9.537, 3.924, 2.77], [4.59, 3.351, 7.308], [6.854, 9.264, 1.693], [9.624, 0.38, 6.209], [9.625, 7.119, 2.179], [6.191, 6.122, 5.81]]}}, "run_times": ["melt and quench on the learned potential PET-MAD-S 1.6 (99 atoms): 2,568 s on 16 vCPUs (Intel Xeon).", "r²SCAN response to a field in our DFT code, 4 runs (99 atoms): 30 to 33 s each on one H100."]}